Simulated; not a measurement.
{"formula": "K2Bi2PaS6", "space_group": "C2/m", "property": "relaxed structure and formation energy", "method": {"name": "r²SCAN+rVV10", "program": "dft", "known_error": "On compounds of Pa to Cm in our tests, with or without rVV10, it missed over 50 measured formation enthalpies by 0.07 to 0.08 eV per atom and 147 volumes by 2.2% on average. Its competing phases and elements may have used any of our builds. Put on one zero, their energies agreed within 0.13 meV per atom in nine of ten, but about one magnetic run in fifty ended in another state."}, "notes": ["A learned potential took the relaxation's first steps, and DFT finished it. No distortion of lower symmetry was looked for, except any that an order of spins or orbitals brings, so the crystal may be unstable against one.", "The values with spin–orbit coupling rest on a further run, with no atom moved and the spins started along c. All the others leave it out. With Pa to Cm we haven't tested the coupling's effect on the formation energy against measurement, and it can differ much between functionals and between programs.", "The hull is built from a list of measured and predicted phases of these elements, in the same method. Most of those were relaxed by a learned potential and then loosely by DFT, which in a few left the potential's cell as it was.", "In our tests the cohesive energies of Th to Cm missed by up to 1 eV per atom.", "Without spin–orbit coupling, which lowers free atoms of Tl, Pb, Bi and Po, the cohesive energy is too high.", "A label such as S1 counts that element's sites, in the structure's order.", "Our list of phases has no other structure of this formula, so none was compared.", "Few compounds of Pa have been made, so a missing competing phase is likelier than usual.", "A partly filled 5f shell has several states in r²SCAN, and a calculation can end in one that is up to 0.1 eV per atom above the lowest, with another gap and another ranking of the magnetic orders.", "The moments on protactinium are the spins alone, without the orbital moment, which opposes the spin and is usually as large or larger. The real moments on protactinium, and their order, may be quite different, or they may vanish.", "Protactinium has no stable isotope, so this crystal is radioactive.", "Its two gaps alone don't show whether spin–orbit coupling has inverted the bands.", "With spin–orbit coupling a gap in r²SCAN+rVV10 is usually too narrow, unless the bands are inverted, so it needn't be nearer the real one than the gap without.", "r²SCAN+rVV10 can choose the wrong magnetic order, or give one to a crystal that really has none."], "caution": "Some of these results are doubtful; see the notes after them.", "values": {"formation_energy_eV_per_atom": -1.205, "energy_above_hull_meV_per_atom": 36, "cohesive_energy_eV_per_atom": 4.14, "band_gap_eV": 0.79, "gap_is_direct": false, "least_direct_gap_eV": 0.82, "density_g_per_cm3": 4.78, "volume_Å3_per_atom": 29.05, "magnetic_order": "ferromagnetic", "kind_of_order_is_decided_in_this_method": false, "net_moment_μB_per_formula_unit": 1.0, "formation_energy_with_spin_orbit_eV_per_atom": -1.138, "band_gap_with_spin_orbit_eV": 0.11, "dimensions_of_bonding": 3, "is_polar": false, "nearest_neighbours_Å": {"Pa–S": 2.73, "Bi–S": 2.81, "K–S": 3.19}, "neighbours": {"K": "6 S (2 at 3.19, 2 at 3.20 and 2 at 3.21 Å) [KS₆ octahedron, angles 76 to 102°]", "Bi": "6 S (2 at 2.81, 2 at 2.84 and 2 at 2.85 Å) [BiS₆ octahedron, angles 84 to 94°]", "Pa": "6 S (2 at 2.73 and 4 at 2.76 Å) [PaS₆ octahedron]", "S1": "1 Pa at 2.73 Å, 2 Bi at 2.85 Å and 2 K at 3.19 Å", "S2": "1 Pa at 2.76 Å, 2 Bi at 2.81 and 2.84 Å and 2 K at 3.20 and 3.21 Å"}, "lowest_mixture_of_other_formulas": [{"formula": "KBiS2", "space_group": "R-3m", "share_of_atoms": 0.505, "formation_energy_eV_per_atom": -0.952, "structure_is_from": "the Materials Project"}, {"formula": "KPa2S5", "space_group": "P2_1/c", "share_of_atoms": 0.364, "formation_energy_eV_per_atom": -1.89, "structure_is_by_analogy": true}, {"formula": "K2Bi8S13", "space_group": "C2/m", "share_of_atoms": 0.116, "formation_energy_eV_per_atom": -0.629, "structure_is_by_analogy": true}, {"formula": "Bi", "share_of_atoms": 0.015}], "energy_above_that_mixture_meV_per_atom": 36}, "structure": {"cell": {"a": 7.072, "b": 12.213, "c": 7.79, "beta": 108.18}, "sites": [["K", "4g", 0, 0.1704, 0], ["Bi", "4h", 0, 0.3327, 0.5], ["Pa", "2c", 0, 0, 0.5], ["S", "4i", 0.2503, 0, 0.2941], ["S", "8j", 0.232, 0.1638, 0.7055]], "relaxed_in": "r²SCAN+rVV10", "before_relaxation": {"source": "a calculated one from the Alexandria database", "space_group": "C2/m", "cell": {"a": 7.165, "b": 12.277, "c": 7.946, "beta": 108.05}, "sites": [["K", "4g", 0, 0.1712, 0], ["Bi", "4h", 0, 0.3327, 0.5], ["Pa", "2c", 0, 0, 0.5], ["S", "4i", 0.2461, 0, 0.299], ["S", "8j", 0.2283, 0.1628, 0.7004]]}}, "notes_on_the_results": {"notes": ["Through its 6 S, Bi shares edges with 3 Bi and 3 Pa. Through its 6 S, Pa shares edges with 6 Bi. That count leaves out K.", "The formation energy is relative to bcc K, rhombohedral Bi, tetragonal Pa and orthorhombic S₈.", "The magnetic order is undecided, since the lowest states are too close to rank with confidence. The spins lie 7.1 Å or more apart and hardly couple, so they would be paramagnetic at all but the lowest temperatures.", "The band gap runs from the top of the valence bands at the zone-boundary point k = (0, 1, 0) in the majority spin to the bottom of the conduction bands at Γ in the other. The least direct gap within one spin lies at the zone-boundary point k = (0.5, 0.5, 0). r²SCAN puts the filled 5f levels of protactinium too high and the empty ones too low, so the real gap may be much wider than r²SCAN's. Here k is in the reciprocal axes of the conventional cell."]}, "run_times": {"relaxation_and_ground_state": ["The learned potential PET-MAD, first guess at the structure, which DFT may not use (11 atoms): 10 s on 4 vCPUs (AMD EPYC).", "r²SCAN+rVV10 single point, 2 runs (11 atoms): 13 s (63 k-points, light settings) and 27 s (30 k-points, spin-polarised) on 4 vCPUs.", "r²SCAN+rVV10 single point, 11 runs (spin-polarised): from 10 s (11 atoms, 63 k-points, light settings) to 48 s (22 atoms, 81 k-points) on 16 vCPUs (Intel Xeon), summing to 4.0 min.", "r²SCAN+rVV10 relaxation (11 atoms, 63 k-points, spin-polarised, 6 steps): 23 s on 16 vCPUs (Intel Xeon).", "r²SCAN+rVV10 single point with band energies, 4 runs (11 atoms, spin-polarised): from 4 s (36 k-points, bands at 13 k-points) to 26 s (162 k-points, bands at 137 k-points) on 16 vCPUs, summing to 49 s.", "r²SCAN+rVV10+SOC single point with band energies, 2 runs (11 atoms, 36 k-points): 24 s (bands at 13 k-points) and 33 s (with a search for the band edges over many further k-points) on 16 vCPUs (Intel Xeon).", "Together these used 1.7 vCPU-hours."]}}